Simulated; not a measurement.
{"formula": "Li4GaOsO6", "space_group": "C2", "property": "Mössbauer parameters", "of": {"nucleus": "189Os"}, "method": {"name": "r²SCAN", "program": "dft", "known_error": "These runs use the DFT code's usual PAW data, as the ground state did."}, "notes": ["The parameters are for atoms at rest. Velocities are for the γ ray of 36.2 keV. The coupling is eQVzz, for the ground level's tabulated quadrupole moment Q of +860 mb (Stone, IAEA, INDC(NDS)-0833, 2021).", "The hyperfine field rests on the calculated magnetic order, leaves out its orbital and dipolar parts, which can be as large, and isn't given as a value. It has hardly been tested at this nucleus, and may be several times off.", "The isomer shift is against a source of ¹⁸⁹Ir, from the density at the nucleus by a straight line that is fitted to the measured shifts of 5 sites. So few sites, none of them in an alloy, make the known error itself unsure, and three of them are complex ions, which we calculated in salts of our own choice. We haven't compared this nucleus's calculated couplings with measured ones.", "Spin–orbit coupling is left out, which can move the gradients at and beside Os. In our tests it moved some heavy elements' by next to nothing, and Bi's in Bi₂Se₃ by over half.", "The gradients are those of the magnetic state, whose order, uneven filling of the orbitals or slight distortion can give a site a gradient or an asymmetry that the structure's symmetry forbids.", "The gradient at Os depends on how its open d shell is filled, which spin–orbit coupling, left out here, can change. In our tests on four salts of Fe with nearly degenerate d orbitals, the splittings were mostly 1.6 to 3 times too large.", "The remaining notes are on the crystal's structure and ground state.", "With spin–orbit coupling a gap in r²SCAN is usually too narrow, so it needn't be nearer the real one than the gap without.", "The magnetic orders were compared without spin–orbit coupling, which is strong on Os, and can change which is lowest.", "r²SCAN can choose the wrong magnetic order, or give one to a crystal that really has none."], "caution": "The crystal's structure or ground state is in some doubt; see the notes after the results.", "structure": {"cell": {"a": 5.098, "b": 8.804, "c": 5.08, "beta": 109.82}, "sites": [["Li", "2a", 0, 0, 0], ["Li", "2a", 0, 0.3196, 0], ["Li", "2a", 0, 0.6618, 0], ["Li", "2b", 0, 0.16, 0.5], ["Ga", "2b", 0, 0.8272, 0.5], ["Os", "2b", 0, 0.493, 0.5], ["O", "4c", 0.2247, 0.6589, 0.7325], ["O", "4c", 0.2441, 0.4848, 0.2718], ["O", "4c", 0.2487, 0.8374, 0.2701]], "relaxed_in": "r²SCAN", "starting_structure": "a calculated one from the Open Quantum Materials Database"}, "values": {"sites": {"Os": {"isomer_shift_mm_per_s": -0.21, "quadrupole_coupling_mm_per_s": 2.73, "Vzz_1e21_V_per_m2": 3.84, "asymmetry": 0.74, "Vzz_axis": "at 49° to its shortest bond (to O)", "contact_hyperfine_field_T": null}}}, "ground_state": {"method": "r²SCAN", "program": "dft", "energy_above_hull_meV_per_atom": 11, "magnetic_order": "antiferromagnetic"}, "notes_on_the_results": {"notes": ["At Os the calculation gives a contact hyperfine field of size 101.3 T.", "By Löwdin's projections in the DFT code, Os's d orbitals hold 5.75 electrons, and dxy + dx²−y² − (dxz + dyz)/2 − dz² is −0.02, with z along the axis of Vzz. These counts move charge from anions to cations, so they compare only between sites with like neighbours, and to about 0.03 electron. A positive imbalance makes Vzz more positive, but uneven p orbitals, which aren't counted, often outweigh it.", "The remaining notes are on the crystal's structure and ground state.", "A non-collinear magnetic order, of which none was calculated, is likely to be lower.", "Without a U, the gap in r²SCAN of a compound with moments on an open d shell can be several times too narrow."]}, "run_times": {"this_property": ["r²SCAN single point with electric field gradients (24 atoms, 192 k-points, spin-polarised): 22 s on 16 vCPUs (AMD EPYC).", "r²SCAN single point (24 atoms, 192 k-points, spin-polarised): 25 s on 16 vCPUs (AMD EPYC).", "Together these used 13 vCPU-minutes."]}}